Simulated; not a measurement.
{"material": "amorphous SiO₂/largely crystalline HfO₂ with an oxide layer of 50% Be and 50% Cs", "family": "dipole layers between amorphous silica and largely crystalline hafnia", "design": {"dopant": "Cs", "codopant": "Be", "share": 50}, "added_cations_1e14_per_cm2": {"Be": 3.63, "Cs": 3.63}, "method": "Learned potentials made this structure. NEP89 quenched the two films, and PET-MAD relaxed them, and then, with every mass set to 25 u, melted the middle of the stack at 5000 K, held it at 3200 K for 4.5 ps, cooled it to 1400 K in 9 ps and then to 100 K, and relaxed it. r²SCAN at 500 eV (PAW, Γ point, dipole correction) then relaxed it for up to 12 steps, towards 0.12 eV/Å. Atoms tagged 0 stayed where the potentials put them, and those tagged 2 moved as one body. The undoped stacks' and crystalline oxides' values were calculated beforehand in the DFT code, with the same PAW files. A threshold shift is the vacuum step of a blank, which is the same stack with a layer of HfO₂, less this stack's.", "check_against_measurements": "This method missed its check: for six elements, differences between mean shifts were 0.32 V off, where 0.25 was allowed and predicting no change gives 0.44. That supports a large change's direction, and not its size. The other quantities are unchecked. No measured shift was compared for Be. No measured shift was compared for Cs.", "limits": "There is no silicon channel, gate metal or fixed charge, and the layer was put at the interface by hand. The potentials have no explicit long-range electrostatics. PET-MAD's energies favour large dipoles more than r²SCAN's do, so it probably exaggerates differences between layers. The slab's free faces can set its gap. The melt's height is fixed by an assumed volume for each oxide, which the added thickness mostly repeats.", "note": "This is one small glass. Its step scatters from glass to glass by 0.6 to 1.2 V, depending on the layer, so only the mean of many is a prediction. A state's shares are as the DFT code divides it among the atoms, and another division would give other shares.", "zero_of_the_shifts": "The blank only adds HfO₂ to HfO₂, which should shift nothing, yet its vacuum step lies 0.26 ± 0.05 V from that of the stack with no layer, for an unknown cause. So the zero of these shifts is unsure by about that much, and those from the blank were mostly more negative than the measured ones.", "threshold_shift_of_all_cells_V": {"mean": -1.373, "standard_error": 0.101, "cells": 124, "mean_from_the_stack_with_no_layer": -1.105}, "r2SCAN": {"vacuum_step_hafnia_less_silica_eV": 0.31, "slab_gap_eV": 3.347, "highest_filled_state_shares": {"Si": 0.0, "O": 0.95, "Hf": 0.05, "Cs": 0.0, "Be": 0.0}, "lowest_empty_state_shares": {"Si": 0.35, "O": 0.6, "Hf": 0.0, "Cs": 0.04, "Be": 0.0}, "threshold_shift_V": -1.91, "largest_force_left_eV_per_angstrom": 0.087, "dopants": {"Be": {"effective_coordination_number": 3.39, "oxygen_bond_angstrom": 1.59, "share_of_its_oxygens_on_Si": 0.27, "share_of_its_oxygens_on_Hf": 0.73}, "Cs": {"effective_coordination_number": 5.22, "oxygen_bond_angstrom": 3.175, "share_of_its_oxygens_on_Si": 0.47, "share_of_its_oxygens_on_Hf": 0.58}}, "Si_O_Si_bridges": 44, "oxygens_on_one_Si": 8, "O_O_bonds": 0}, "structure_from_the_learned_potentials": {"cell_angstrom": [10.5, 10.5, 29.0], "elements": "Si Si Si Si O Si O O O O O O O O Si O Si O O O O Si Si O Si O Si Si O Si O Si O O Si O O Si Si O Si O O O Si O Si O O O O O O O O Si O O O Si O O O O O O Si O O O Si O O O O Hf Hf Hf O O Hf O Hf O Hf O O Hf O O Hf Hf O O Hf Hf O O Hf Hf O O O O Hf O O Hf O Hf O O Hf O O O O O O O Hf O O O O Hf Hf O O O O O Hf Hf O O O O O O O O Hf Hf Cs O O Cs Be Be Be Be Cs O O O O Cs", "tags": "10110101010010101001100110010000001010010001110011011111001011010101111012222222211112211112212111111122111221212121221211121121221112221212222211111111111111", "positions_angstrom": [[5.837, 9.976, 12.918], [0.029, 0.477, 6.227], [4.782, 1.177, 10.974], [1.502, 2.824, 9.489], [0.359, 4.674, 5.588], [9.442, 2.525, 11.09], [9.82, 3.483, 7.61], [8.824, 1.076, 11.699], [0.684, 6.24, 7.798], [7.07, 9.445, 11.948], [0.181, 1.954, 5.576], [3.672, 9.9, 7.879], [0.264, 6.925, 10.375], [10.15, 7.222, 5.599], [4.42, 3.792, 9.529], [7.643, 7.976, 5.677], [10.483, 5.796, 9.16], [6.54, 6.491, 7.475], [8.519, 3.264, 5.307], [5.253, 0.082, 9.848], [1.649, 8.858, 11.99], [5.299, 6.483, 8.487], [2.772, 0.63, 7.278], [10.0, 7.342, 15.465], [8.437, 10.047, 11.314], [7.267, 3.893, 7.529], [9.726, 9.904, 8.748], [3.337, 7.46, 16.317], [4.418, 3.445, 7.978], [9.18, 8.419, 6.103], [9.658, 9.838, 5.428], [4.358, 3.107, 6.408], [4.987, 6.878, 5.396], [2.139, 1.494, 8.506], [0.426, 6.105, 16.075], [1.559, 10.446, 6.436], [6.268, 9.974, 14.417], [0.732, 6.16, 6.168], [6.57, 6.749, 5.887], [5.375, 8.016, 9.028], [3.713, 6.039, 6.059], [9.44, 8.628, 7.722], [3.912, 6.239, 7.663], [2.88, 3.549, 10.05], [4.447, 9.329, 9.169], [3.31, 8.798, 10.186], [8.556, 4.02, 8.484], [9.779, 0.637, 7.672], [5.147, 2.671, 10.459], [0.566, 4.666, 15.49], [2.232, 6.563, 5.666], [0.426, 2.04, 10.414], [5.168, 5.276, 9.65], [9.571, 8.908, 11.74], [8.495, 3.092, 9.823], [0.423, 8.497, 10.92], [7.074, 5.351, 5.236], [8.817, 5.601, 8.807], [9.574, 3.569, 12.247], [9.993, 3.36, 5.999], [0.689, 4.358, 9.524], [3.234, 0.662, 11.372], [3.708, 4.437, 5.711], [0.522, 9.504, 9.641], [3.584, 1.677, 6.319], [1.864, 7.143, 15.535], [7.146, 3.866, 5.905], [0.312, 6.034, 17.682], [4.383, 9.192, 12.603], [8.425, 10.04, 9.69], [3.12, 9.514, 11.612], [5.812, 2.971, 5.674], [0.762, 2.776, 19.942], [0.729, 6.594, 23.711], [7.732, 6.593, 23.704], [4.232, 10.475, 22.233], [5.981, 2.639, 23.334], [7.731, 10.476, 22.235], [5.981, 4.11, 21.941], [9.483, 6.638, 21.748], [9.48, 2.639, 23.34], [6.015, 7.949, 17.883], [4.279, 9.27, 18.336], [7.076, 4.403, 16.244], [0.63, 9.585, 18.419], [5.982, 6.637, 21.748], [9.482, 4.11, 21.95], [6.342, 6.286, 16.429], [4.263, 5.466, 20.232], [2.792, 4.951, 18.436], [7.709, 9.471, 18.393], [7.732, 5.224, 22.231], [7.727, 3.787, 23.761], [0.678, 5.449, 20.064], [0.732, 5.226, 22.236], [7.668, 4.305, 18.164], [9.5, 3.366, 18.121], [4.323, 2.781, 19.314], [0.967, 4.042, 18.346], [2.471, 1.549, 19.512], [0.723, 0.297, 20.069], [5.911, 0.103, 18.137], [2.478, 1.39, 21.751], [2.48, 9.363, 21.95], [9.421, 1.783, 19.636], [7.753, 8.014, 19.839], [4.306, 7.948, 19.844], [0.729, 10.477, 22.237], [5.983, 1.387, 21.751], [6.044, 6.738, 19.651], [2.477, 6.641, 21.753], [5.686, 5.134, 18.344], [4.231, 5.225, 22.232], [7.441, 2.673, 19.407], [4.233, 6.592, 23.706], [8.114, 6.226, 17.796], [9.48, 9.361, 21.945], [4.232, 3.784, 23.759], [4.188, 0.227, 20.088], [5.982, 9.359, 21.944], [5.85, 1.465, 19.681], [7.695, 0.253, 20.104], [7.824, 5.396, 20.092], [0.731, 1.344, 23.712], [2.814, 7.63, 17.867], [9.473, 6.808, 19.426], [2.481, 2.638, 23.337], [1.979, 2.435, 17.767], [7.73, 9.035, 23.761], [0.728, 9.036, 23.762], [9.481, 8.356, 18.014], [4.355, 6.283, 15.976], [2.495, 6.612, 19.628], [2.48, 7.889, 23.338], [4.232, 9.034, 23.76], [0.731, 3.787, 23.764], [0.457, 9.498, 16.265], [7.731, 1.344, 23.71], [2.528, 10.377, 18.212], [4.23, 1.342, 23.706], [2.481, 4.111, 21.948], [9.48, 1.39, 21.754], [5.982, 7.887, 23.334], [9.48, 7.888, 23.334], [8.963, 2.161, 15.093], [8.038, 9.367, 16.294], [9.43, 0.377, 18.228], [3.069, 1.083, 15.452], [7.023, 8.9, 15.231], [4.255, 4.429, 18.98], [9.406, 8.633, 16.416], [0.784, 8.289, 15.494], [7.824, 6.056, 12.471], [6.918, 7.391, 14.957], [0.825, 7.996, 19.659], [3.946, 8.947, 16.198], [5.592, 1.007, 12.362], [1.63, 4.899, 12.802]]}, "structure_after_r2SCAN": {"cell_angstrom": [10.5, 10.5, 29.0], "elements": "Si Si Si Si O Si O O O O O O O O Si O Si O O O O Si Si O Si O Si Si O Si O Si O O Si O O Si Si O Si O O O Si O Si O O O O O O O O Si O O O Si O O O O O O Si O O O Si O O O O Hf Hf Hf O O Hf O Hf O Hf O O Hf O O Hf Hf O O Hf Hf O O Hf Hf O O O O Hf O O Hf O Hf O O Hf O O O O O O O Hf O O O O Hf Hf O O O O O Hf Hf O O O O O O O O Hf Hf Cs O O Cs Be Be Be Be Cs O O O O Cs", "tags": "10110101010010101001100110010000001010010001110011011111001011010101111012222222211112211112212111111122111221212121221211121121221112221212222211111111111111", "positions_angstrom": [[5.793, 10.0, 12.927], [0.029, 0.477, 6.227], [4.768, 1.176, 10.964], [1.499, 2.823, 9.494], [0.359, 4.674, 5.588], [9.452, 2.508, 11.07], [9.82, 3.483, 7.61], [8.81, 1.081, 11.67], [0.684, 6.24, 7.798], [7.059, 9.495, 11.992], [0.181, 1.954, 5.576], [3.672, 9.9, 7.879], [0.266, 6.93, 10.367], [10.15, 7.222, 5.599], [4.415, 3.794, 9.53], [7.643, 7.976, 5.677], [10.482, 5.795, 9.17], [6.54, 6.491, 7.475], [8.519, 3.264, 5.307], [5.254, 0.082, 9.843], [1.64, 8.86, 11.966], [5.299, 6.483, 8.487], [2.772, 0.63, 7.278], [9.55, 7.455, 15.637], [8.422, 10.047, 11.318], [7.267, 3.893, 7.529], [9.726, 9.904, 8.748], [2.893, 7.54, 16.481], [4.418, 3.445, 7.978], [9.18, 8.419, 6.103], [9.658, 9.838, 5.428], [4.358, 3.107, 6.408], [4.987, 6.878, 5.396], [2.139, 1.494, 8.506], [-0.012, 6.157, 16.094], [1.559, 10.446, 6.436], [6.123, 10.014, 14.453], [0.732, 6.16, 6.168], [6.57, 6.749, 5.887], [5.373, 8.021, 9.006], [3.713, 6.039, 6.059], [9.44, 8.628, 7.722], [3.912, 6.239, 7.663], [2.877, 3.55, 10.04], [4.448, 9.33, 9.172], [3.309, 8.794, 10.177], [8.556, 4.02, 8.484], [9.779, 0.637, 7.672], [5.139, 2.668, 10.446], [-0.011, 4.895, 15.182], [2.232, 6.563, 5.666], [0.412, 2.011, 10.365], [5.16, 5.276, 9.636], [9.566, 8.928, 11.742], [8.498, 3.074, 9.805], [0.405, 8.498, 10.922], [7.074, 5.351, 5.236], [8.817, 5.601, 8.807], [9.658, 3.55, 12.208], [9.993, 3.36, 5.999], [0.691, 4.354, 9.507], [3.213, 0.669, 11.324], [3.708, 4.437, 5.711], [0.517, 9.498, 9.632], [3.584, 1.677, 6.319], [1.431, 7.251, 15.67], [7.146, 3.866, 5.905], [-0.081, 5.912, 17.681], [4.363, 9.2, 12.572], [8.42, 10.022, 9.686], [3.098, 9.526, 11.596], [5.812, 2.971, 5.674], [0.321, 2.777, 20.18], [0.278, 6.593, 23.906], [7.281, 6.593, 23.899], [3.781, 10.474, 22.429], [5.53, 2.639, 23.529], [7.28, 10.476, 22.43], [5.53, 4.109, 22.136], [9.033, 6.638, 21.944], [9.03, 2.638, 23.536], [5.579, 7.952, 18.106], [3.832, 9.285, 18.551], [6.608, 4.439, 16.399], [0.197, 9.589, 18.62], [5.532, 6.637, 21.944], [9.031, 4.11, 22.145], [5.878, 6.333, 16.645], [3.839, 5.457, 20.424], [2.358, 4.96, 18.65], [7.265, 9.476, 18.601], [7.281, 5.224, 22.426], [7.276, 3.786, 23.956], [0.208, 5.467, 20.226], [0.281, 5.226, 22.432], [7.244, 4.304, 18.312], [9.077, 3.354, 18.3], [3.895, 2.78, 19.471], [0.528, 4.056, 18.608], [2.019, 1.544, 19.715], [0.257, 0.3, 20.257], [5.466, 0.129, 18.315], [2.027, 1.39, 21.947], [2.029, 9.362, 22.145], [8.979, 1.782, 19.84], [7.308, 8.015, 20.05], [3.839, 7.945, 20.04], [0.278, 10.476, 22.432], [5.532, 1.386, 21.946], [5.592, 6.715, 19.861], [2.027, 6.641, 21.948], [5.247, 5.135, 18.527], [3.78, 5.225, 22.428], [6.998, 2.676, 19.56], [3.782, 6.591, 23.902], [7.686, 6.226, 17.986], [9.03, 9.361, 22.14], [3.781, 3.784, 23.955], [3.758, 0.23, 20.279], [5.531, 9.359, 22.14], [5.42, 1.475, 19.893], [7.241, 0.258, 20.291], [7.372, 5.389, 20.271], [0.28, 1.344, 23.907], [2.377, 7.655, 18.035], [8.998, 6.815, 19.639], [2.03, 2.638, 23.532], [1.519, 2.448, 17.973], [7.279, 9.035, 23.957], [0.277, 9.036, 23.957], [9.038, 8.352, 18.224], [3.896, 6.342, 16.141], [2.068, 6.633, 19.819], [2.029, 7.889, 23.533], [3.781, 9.033, 23.956], [0.281, 3.786, 23.959], [-0.021, 9.558, 16.493], [7.281, 1.344, 23.906], [2.088, 10.383, 18.433], [3.78, 1.342, 23.901], [2.03, 4.111, 22.143], [9.03, 1.39, 21.95], [5.531, 7.887, 23.529], [9.029, 7.888, 23.53], [9.112, 1.802, 15.534], [7.611, 9.407, 16.512], [8.982, 0.39, 18.423], [3.757, 1.563, 16.027], [6.678, 8.922, 15.389], [3.818, 4.43, 19.179], [8.979, 8.67, 16.641], [0.336, 8.383, 15.682], [7.977, 5.58, 13.433], [6.485, 7.421, 15.182], [0.395, 7.976, 19.82], [3.53, 9.021, 16.392], [5.55, 1.029, 12.365], [1.617, 4.887, 12.894]]}, "run_times": ["melt and quench of 2 cells with the learned potential PET-MAD, 64 runs (158 atoms): 2,095 to 4,221 s each on 4 vCPUs (AMD EPYC, Intel Xeon).", "r²SCAN relaxation, 125 runs (158 atoms): 93 to 1,151 s each on 16 vCPUs (AMD EPYC, Intel Xeon).", "HSE06 single point, 4 runs (158 atoms): 336 to 896 s each on 16 vCPUs (AMD EPYC, Intel Xeon)."]}